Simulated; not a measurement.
{"formula": "La2ScInO6", "space_group": "P2_1/c", "property": "relaxed structure and formation energy", "method": {"name": "r²SCAN", "program": "dft", "known_error": "On oxides and halides in our tests, it missed measured formation enthalpies by 0.07 eV per atom and volumes by 1% on average. Its competing phases and elements may have used any of our builds. Put on one zero, their energies agreed within 0.13 meV per atom in nine of ten, but about one magnetic run in fifty ended in another state."}, "notes": ["A learned potential took the relaxation's first steps, and DFT finished it. No distortion of lower symmetry was looked for, except any that an order of spins or orbitals brings, so the crystal may be unstable against one.", "The hull is built from a list of measured and predicted phases of these elements, in the same method. Most of those were relaxed by a learned potential and then loosely by DFT, which in a few left the potential's cell as it was.", "In our tests the cohesive energies of 22 transition metals missed by 0.4 eV per atom on average, and a compound carries its elements' errors in proportion.", "A label such as O1 counts that element's sites, in the structure's order.", "Our list of phases has no other structure of this formula, so none was compared.", "The gap in r²SCAN is typically 20 to 30% too narrow, by our tests."], "structure": {"cell": {"a": 5.706, "b": 5.872, "c": 9.969, "beta": 124.92}, "sites": [["La", "4e", 0.2638, 0.0488, 0.7507], ["Sc", "2a", 0, 0, 0], ["In", "2d", 0.5, 0, 0.5], ["O", "4e", 0.1403, 0.0385, 0.2457], ["O", "4e", 0.2536, 0.7056, 0.0574], ["O", "4e", 0.3504, 0.1971, 0.0545]], "relaxed_in": "r²SCAN", "before_relaxation": {"source": "a calculated one from the Alexandria database", "space_group": "P2_1/c", "cell": {"a": 5.736, "b": 5.921, "c": 10.045, "beta": 124.78}, "sites": [["La", "4e", 0.2654, 0.0505, 0.751], ["Sc", "2a", 0, 0, 0], ["In", "2d", 0.5, 0, 0.5], ["O", "4e", 0.1339, 0.0434, 0.2449], ["O", "4e", 0.2554, 0.7053, 0.0608], ["O", "4e", 0.3536, 0.1953, 0.0571]]}}, "values": {"formation_energy_eV_per_atom": -3.316, "energy_above_hull_meV_per_atom": 0, "cohesive_energy_eV_per_atom": 6.45, "band_gap_eV": 4.81, "gap_is_direct": true, "least_direct_gap_eV": 4.81, "density_g_per_cm3": 6.47, "volume_Å3_per_atom": 13.7, "magnetic_order": "none", "dimensions_of_bonding": 3, "is_polar": false, "nearest_neighbours_Å": {"Sc–O": 2.09, "In–O": 2.16, "La–O": 2.38}, "neighbours": {"La": "8 O at 2.38 to 2.94 Å [2 more O at 3.42 to 3.51 Å]", "Sc": "6 O (2 at 2.09 and 4 at 2.11 Å) [ScO₆ octahedron]", "In": "6 O (2 at 2.16, 2 at 2.17 and 2 at 2.18 Å) [InO₆ octahedron]", "O1": "1 Sc at 2.11 Å, 1 In at 2.18 Å and 2 La at 2.38 and 2.52 Å", "O2": "1 Sc at 2.11 Å, 1 In at 2.16 Å and 3 La (1 at 2.41, 1 at 2.70 and 1 at 2.94 Å)", "O3": "1 Sc at 2.09 Å, 1 In at 2.17 Å and 3 La (1 at 2.41, 1 at 2.72 and 1 at 2.91 Å)"}, "shortest_distances_of_other_pairs_Å": {"La–In": 3.34, "La–Sc": 3.35, "La–La": 3.99}, "lowest_mixture_of_other_formulas": [{"formula": "LaInO3", "space_group": "Pnma", "share_of_atoms": 0.5, "formation_energy_eV_per_atom": -2.798, "structure_is_from": "the Materials Project"}, {"formula": "LaScO3", "space_group": "Pnma", "share_of_atoms": 0.5, "formation_energy_eV_per_atom": -3.833, "structure_is_from": "the Materials Project"}], "energy_above_that_mixture_meV_per_atom": -1}, "notes_on_the_results": {"notes": ["Through its 8 O, La shares faces with 1 Sc and 1 In, edges with 4 La, 2 Sc and 2 In, and corners with 6 La, 1 Sc and 1 In. Through its 6 O, Sc shares faces with 2 La, edges with 4 La, and corners with 2 La and 6 In. Through its 6 O, In shares faces with 2 La, edges with 4 La, and corners with 2 La and 6 Sc.", "The formation energy is relative to double hcp La, hcp Sc (ferromagnetic in r²SCAN, unlike the real metal; the moments lower that metal by about 40 meV per Sc atom), tetragonal In and O₂ molecules.", "No moments survive from a start with parallel spins.", "The band gap is direct, at the zone-boundary point k = (0.5, 0, −1). Here k is in the reciprocal axes of the conventional cell."]}, "run_times": {"relaxation_and_ground_state": ["The learned potential PET-MAD, first guess at the structure, which DFT may not use (20 atoms): 15 s on 4 vCPUs (Intel Xeon).", "r²SCAN single point (20 atoms, 36 k-points, spin-polarised): 21 s on 4 vCPUs (AMD EPYC).", "r²SCAN single point (20 atoms, 150 k-points): 11 s on 16 vCPUs (AMD EPYC).", "r²SCAN relaxation (20 atoms, 36 k-points, 5 steps): 11 s on 16 vCPUs (AMD EPYC).", "r²SCAN single point with band energies (20 atoms, 36 k-points, bands at 98 k-points): 13 s on 16 vCPUs (AMD EPYC).", "r²SCAN single point with band energies, 2 runs (20 atoms, 36 k-points): 15 s (bands at 10 k-points) and 16 s (bands at 17 k-points) on 4 vCPUs (AMD EPYC).", "Together these used 14 vCPU-minutes."]}}